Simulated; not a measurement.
{"formula": "Cu2SnS3", "space_group": "Fdd2", "property": "plasma frequency and Fermi velocity", "method": {"name": "r²SCAN", "program": "The DFT code and BoltzTraP2 26.3.1", "known_error": "In our tests on 28 metals, its plasma frequencies missed the measured ones by 13% in the median and were mostly too high, most of all in the magnets Fe and FeSn, at 1.7 and 2.6 times the measured."}, "notes": ["The remaining notes are on the crystal's structure and ground state.", "r²SCAN puts Cu's and Ag's filled d levels too high, so such a compound's gap is typically 0.6 to 1.1 eV too narrow, and can close."], "caution": "Some of these results are doubtful; see the notes after them.", "values": {"plasma_frequency_eV": null, "rms_fermi_velocity_1e5_m_per_s": null, "resistivity_times_mean_free_path_1e-16_ohm_m2": null}, "structure": {"cell": {"a": 7.661, "b": 23.008, "c": 10.879}, "sites": [["Cu", "8a", 0, 0, 0], ["Cu", "8a", 0, 0, 0.4944], ["Cu", "16b", 0.0063, 0.1666, 0.4924], ["Sn", "16b", 0.0166, 0.3289, 0.4946], ["S", "16b", 0.0023, 0.2548, 0.8626], ["S", "16b", 0.0107, 0.0795, 0.8681], ["S", "16b", 0.0157, 0.4168, 0.8791]], "relaxed_in": "r²SCAN", "starting_structure": "a calculated one from the Alexandria database"}, "ground_state": {"method": "r²SCAN", "program": "dft", "energy_above_hull_meV_per_atom": 21, "magnetic_order": "none"}, "notes_on_the_results": {"notes": ["BoltzTraP2 interpolated the bands from 3982 irreducible k-points. The sums over the Fermi surface are at 300 K, without spin–orbit coupling. The plasma frequency is Drude's, unscreened. All electrons are taken to have one mean free path λ, which isn't calculated. Correlations that make electrons heavier are left out. The figures below failed a check, so they are only a guide, and aren't given as values.", "The plasma frequency is 0.22 eV in all directions. The root-mean-square velocity is 2.53 × 10⁵ m/s. On their own k-mesh, these sums have 0.006 states per eV and atom at the Fermi level.", "The resistivity times λ is 2800 × 10⁻¹⁶ Ω m² along c, 2900 along a and 3300 along b, with a harmonic mean of 3000. A product of over 999 isn't given as a value, since it is only rough, and the k-mesh's noise can make it far too low.", "With under 0.02 states per eV and atom at the Fermi level the sums are unsure, since the k-meshes may miss or misjudge such small pockets of carriers. The valence and conduction bands overlap by next to nothing, if at all, so the number of carriers depends strongly on the temperature."]}, "run_times": {"this_property": ["r²SCAN single point with band energies, 18 runs (24 atoms, 96 k-points): from 34 s (bands at 37 k-points) to 4.3 min (bands at 664 k-points) on 16 vCPUs (AMD EPYC), summing to 51 min.", "BoltzTraP2, band interpolation and Boltzmann transport, 5 runs (24 atoms, 6 bands): from 2 s (212 irreducible k-points) to 16 s (1,407 irreducible k-points) on 4 vCPUs, summing to 29 s.", "BoltzTraP2, band interpolation and Boltzmann transport (24 atoms, 6 bands, 3,982 irreducible k-points): 61 s on 32 vCPUs (AMD EPYC).", "Together these used 14 vCPU-hours."]}}